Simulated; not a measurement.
{"formula": "Ca2MgAl2Si3O12", "space_group": "P1", "property": "Bader charges", "method": {"name": "r²SCAN, with Bader's analysis of the density", "program": "our DFT code", "known_error": "In our tests on over 100 crystals, our DFT code's and VASP's mean charges of an element differed by 0.01 e in the median, and by about 0.3 e at most, in perchlorates, where our DFT code's match a calculation with all the electrons."}, "notes": ["A Bader charge is not an oxidation state: in a salt it's usually smaller, and in an alloy it also counts how the atoms share the space.", "Our own script averages the atoms' charges, and gives any maximum of the density on a bond between two like atoms of a non-metal or metalloid to those atoms.", "The remaining notes are on the crystal's structure and ground state.", "The gap in r²SCAN is typically 20 to 30% too narrow, by our tests."], "values": {"mean_charges_e": {"Ca": 1.63, "Mg": 1.77, "Al": 2.58, "Si": 3.32, "O": -1.68}, "mean_basin_volumes_Å3": {"Ca": 11.4, "Mg": 4.5, "Al": 3.4, "Si": 2.8, "O": 14.3}}, "structure": {"cell": {"a": 5.287, "b": 6.507, "c": 6.523, "alpha": 84.25, "beta": 78.28, "gamma": 77.63}, "sites": [["Ca", "1a", 0, 0, 0], ["Ca", "1a", 0.4962, 0.3882, 0.6091], ["Mg", "1a", 0.9878, 0.6062, 0.4006], ["Al", "1a", 0.4906, 0.7883, 0.2228], ["Al", "1a", 0.5245, 0.8859, 0.6958], ["Si", "1a", 0.0259, 0.0805, 0.5061], ["Si", "1a", 0.4719, 0.3141, 0.1176], ["Si", "1a", 0.966, 0.505, 0.9318], ["O", "1a", 0.0525, 0.5889, 0.6972], ["O", "1a", 0.1278, 0.8957, 0.338], ["O", "1a", 0.2364, 0.3334, 0.98], ["O", "1a", 0.2495, 0.0851, 0.6456], ["O", "1a", 0.3882, 0.4986, 0.2795], ["O", "1a", 0.4202, 0.8016, 0.954], ["O", "1a", 0.5587, 0.0734, 0.1989], ["O", "1a", 0.5956, 0.7224, 0.4879], ["O", "1a", 0.7389, 0.3598, 0.9456], ["O", "1a", 0.7718, 0.0322, 0.6831], ["O", "1a", 0.8635, 0.676, 0.1088], ["O", "1a", 0.9261, 0.3086, 0.4015]], "relaxed_in": "r²SCAN", "starting_structure": "a calculated one from the Alexandria database"}, "ground_state": {"method": "r²SCAN", "program": "our DFT code", "energy_above_hull_meV_per_atom": 15, "magnetic_order": "none"}, "notes_on_the_results": {"notes": ["The remaining notes are on the crystal's structure and ground state.", "Another structure of this formula, one from the Materials Project in space group P-1, lies 10 meV per atom below the crystal."]}, "run_times": {"this_property": ["Our DFT code, r²SCAN single point with Bader charges (20 atoms, 175 k-points): 17 s on 16 vCPUs (AMD EPYC)."]}}